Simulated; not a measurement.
{"formula": "YInMo2O8", "space_group": "P-3m1", "property": "electric field gradients and quadrupole couplings", "method": {"name": "r²SCAN+U (U = 2.7 eV on Mo)", "program": "dft", "known_error": "In our tests on 74 crystals, none a known magnet or with a U, 83 quadrupole couplings lay typically 10% from the measured ones, but small ones can be far off, and in four salts with nearly degenerate d orbitals Fe's Mössbauer splittings were mostly 1.6 to 3 times too large."}, "notes": ["The gradients are for atoms at rest. Vzz is the tensor's principal value of largest size. A coupling is the size of eQVzz/h, for the isotope's tabulated quadrupole moment Q (Stone, IAEA, INDC(NDS)-0833, 2021). A site's number counts its element's sites in the structure's order.", "Spin–orbit coupling is left out, which can move the gradients at and beside In. In our tests it moved some heavy elements' by next to nothing, and Bi's in Bi₂Se₃ by over half.", "The remaining notes are on the crystal's structure and ground state.", "In our tests on oxides, the gap in r²SCAN with a U missed measured ones by 0.5 eV on average, and was about as often too wide as too narrow."], "values": {"sites": {"Y": {"Vzz_1e21_V_per_m2": -4.23, "asymmetry": 0.0}, "In": {"Vzz_1e21_V_per_m2": -4.69, "asymmetry": 0.0, "Vzz_axis": "along c", "isotope": "115In", "quadrupole_coupling_size_MHz": 87.6, "highest_NQR_line_MHz": 14.6}, "Mo": {"Vzz_1e21_V_per_m2": 0.94, "asymmetry": 0.0, "isotope": "95Mo", "quadrupole_coupling_size_MHz": 0.497, "highest_NQR_line_MHz": 0.149}, "O1": {"Vzz_1e21_V_per_m2": 0.22, "asymmetry": 0.0, "isotope": "17O", "quadrupole_coupling_size_MHz": 0.136, "highest_NQR_line_MHz": 0.041}, "O2": {"Vzz_1e21_V_per_m2": 2.36, "asymmetry": 0.07, "isotope": "17O", "quadrupole_coupling_size_MHz": 1.46, "highest_NQR_line_MHz": 0.438}}}, "structure": {"cell": {"a": 5.978, "c": 7.432}, "sites": [["Y", "1a", 0, 0, 0], ["In", "1b", 0, 0, 0.5], ["Mo", "2d", "1/3", "2/3", 0.2643], ["O", "2d", "1/3", "2/3", 0.4956], ["O", "6i", 0.1702, 0.8298, 0.1868]], "relaxed_in": "r²SCAN+U (U = 2.7 eV on Mo)", "starting_structure": "a calculated one from the Open Quantum Materials Database"}, "ground_state": {"method": "r²SCAN+U", "program": "dft", "energy_above_hull_meV_per_atom": 161, "magnetic_order": "none"}, "notes_on_the_results": {"notes": ["By Löwdin's projections, In's p orbital along the axis of Vzz holds 0.25 electrons, and the two across it 0.16 each on average. These counts move charge from anions to cations, so they compare only between sites with like neighbours, and to about 0.03 electron. In our tests an imbalance of under 0.2 electron followed the gradient poorly."]}, "run_times": {"this_property": ["r²SCAN+U single point with electric field gradients (12 atoms, 240 k-points): 16 s on 4 vCPUs (Intel Xeon).", "r²SCAN+U single point (12 atoms, 240 k-points): 19 s on 4 vCPUs (AMD EPYC).", "Together these used 2.3 vCPU-minutes."]}}